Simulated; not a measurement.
{"formula": "NbV5(PO4)6", "space_group": "P1", "property": "effective masses", "method": {"name": "r²SCAN+U without spin–orbit coupling or phonons, as the bare bands' conductivity masses, averaged over each edge's carriers at 300 K", "program": "The DFT code and BoltzTraP2 26.3.1"}, "notes": ["A carrier's mass is the harmonic mean over directions.", "The distance to the next band is the least at one k-point, among the states within 0.1 eV of the edge.", "A density-of-states mass is that of one band with both spins which would hold as many carriers.", "The moments are held in their order, which a real crystal may have lost at 300 K. Another order, even of nearly the same energy, can halve or double a heavy mass.", "Values are capped at 50 mₑ. A heavier mass is only rough, and the interpolation's noise can make it far too light.", "These masses can depend strongly on the U, and with the same U two codes differed by a quarter in one of our tests. Real carriers in such a crystal may hop as small polarons, which are left out.", "Coordinates of k are in the reciprocal axes of the conventional cell.", "The remaining notes are on the crystal's structure and ground state.", "In our tests on oxides, the gap in r²SCAN with a U missed measured ones by 0.5 eV on average, and was about as often too wide as too narrow.", "r²SCAN+U can choose the wrong magnetic order, or give one to a crystal that really has none.", "With a U, an order of the d orbitals can distort a crystal far more than it really does."], "caution": "Some of these results are doubtful; see the notes after them.", "values": {"electron_mass_mₑ": "over 50", "electron_masses_by_direction_mₑ": {"at 16° from the normal to the ac plane": "over 50", "at 8° from [101]": "over 50", "at 15° from [10−1]": "over 50"}, "electron_density_of_states_mass_mₑ": 19, "effective_density_of_conduction_states_at_300_K_per_cm3": 2e+21, "conduction_bottom_at": "zone-boundary point k = (0.5, 0.5, 0)", "distance_to_the_next_conduction_band_of_its_spin_eV": 0.01, "distance_to_the_conduction_bottom_of_the_other_spin_eV": 0.03, "hole_mass_mₑ": "over 50", "hole_masses_by_direction_mₑ": {"at 24° from [1−1−1]": "over 50", "at 16° from [110]": "over 50", "at 21° from [1−11]": "over 50"}, "hole_density_of_states_mass_mₑ": 17, "effective_density_of_valence_states_at_300_K_per_cm3": 1.8e+21, "valence_top_at": "zone-boundary point k = (0.5, 0.5, 0)", "distance_to_the_next_valence_band_of_its_spin_eV": 0.01, "distance_to_the_valence_top_of_the_other_spin_eV": 0.41}, "structure": {"cell": {"a": 8.506, "b": 8.519, "c": 8.565, "alpha": 60.5, "beta": 60.68, "gamma": 60.69}, "sites": [["Nb", "1a", 0, 0, 0], ["V", "1a", 0.1444, 0.1447, 0.1454], ["V", "1a", 0.2839, 0.2876, 0.2855], ["V", "1a", 0.5007, 0.5034, 0.5041], ["V", "1a", 0.6437, 0.6443, 0.645], ["V", "1a", 0.7849, 0.7817, 0.785], ["P", "1a", 0.1023, 0.6807, 0.3968], ["P", "1a", 0.1865, 0.5944, 0.8907], ["P", "1a", 0.3977, 0.1036, 0.6822], ["P", "1a", 0.5931, 0.8906, 0.1877], ["P", "1a", 0.6807, 0.3965, 0.1041], ["P", "1a", 0.8901, 0.1865, 0.5951], ["O", "1a", 0.0304, 0.6409, 0.8234], ["O", "1a", 0.0523, 0.2046, 0.4032], ["O", "1a", 0.0811, 0.8826, 0.2336], ["O", "1a", 0.1333, 0.7571, 0.963], ["O", "1a", 0.1442, 0.533, 0.3202], ["O", "1a", 0.2005, 0.4022, 0.0517], ["O", "1a", 0.2347, 0.0792, 0.8842], ["O", "1a", 0.2588, 0.6492, 0.4557], ["O", "1a", 0.3234, 0.1468, 0.5339], ["O", "1a", 0.3805, 0.5928, 0.7354], ["O", "1a", 0.4004, 0.0526, 0.2064], ["O", "1a", 0.455, 0.2598, 0.6552], ["O", "1a", 0.5309, 0.3244, 0.1415], ["O", "1a", 0.555, 0.9061, 0.7005], ["O", "1a", 0.5893, 0.7329, 0.3823], ["O", "1a", 0.6378, 0.828, 0.0314], ["O", "1a", 0.6516, 0.451, 0.2605], ["O", "1a", 0.6998, 0.5539, 0.9066], ["O", "1a", 0.7332, 0.3809, 0.5918], ["O", "1a", 0.7566, 0.9616, 0.1375], ["O", "1a", 0.8278, 0.0286, 0.6381], ["O", "1a", 0.8835, 0.2338, 0.0784], ["O", "1a", 0.9061, 0.6969, 0.5525], ["O", "1a", 0.9615, 0.1341, 0.7581]], "relaxed_in": "r²SCAN+U (U = 1 eV on V)", "starting_structure": "a calculated one from the Materials Project"}, "ground_state": {"method": "r²SCAN+U", "program": "dft", "energy_above_hull_meV_per_atom": 20, "magnetic_order": "ferrimagnetic", "kind_of_order_is_decided_in_this_method": false}, "notes_on_the_results": {"notes": ["Electrons, whose edge lies at the zone-boundary point k = (0.5, 0.5, 0): 120 mₑ at 16° from the normal to the ac plane, 160 at 8° from [101] and 360 at 15° from [10−1], with a harmonic mean of 170. Their density-of-states mass, that of one band with both spins which would hold as many carriers as all their valleys do, is 18.7 mₑ. At the edge's own wavevector, the next band of its spin lies 0.21 eV higher. Among the states within 0.1 eV of the edge, that vertical distance falls to about 0.01 eV. The other spin's edge lies about 0.03 eV higher.", "Holes, whose edge lies at the zone-boundary point k = (0.5, 0.5, 0): 200 mₑ at 24° from [1−1−1], 310 at 16° from [110] and 990 at 21° from [1−11], with a harmonic mean of 330. Their density-of-states mass, that of one band with both spins which would hold as many carriers as all their valleys do, is 17.4 mₑ. At the edge's own wavevector, the next band of its spin lies 0.06 eV lower. Among the states within 0.1 eV of the edge, that vertical distance falls to about 0.01 eV. The other spin's edge lies about 0.41 eV lower.", "The gap of these bands, 1.01 eV, is well under HSE06's, 1.86, but HSE06 can overstate the gaps of such compounds, so either may be the nearer.", "A check of the slopes at some points suggests that the interpolation makes the electrons about 9% too heavy.", "The remaining notes are on the crystal's structure and ground state.", "The crystal's structure is within 0.1 Å of space group R3.", "The crystal's relaxation began in space group R3 with 36 atoms in the primitive cell, and didn't keep that symmetry.", "The magnetic order is undecided, since the lowest states are too close to rank with confidence."], "on_the_method": {"known_error": "We have no test on magnets or on bands as narrow as its electrons' and holes', whose masses depend strongly on the functional and the U, and whose real carriers often hop as small polarons."}}, "run_times": {"this_property": ["r²SCAN+U single point with band energies, 6 runs (36 atoms, 120 k-points, spin-polarised): from 99 s (bands at 1 k-point) to 5.2 min (bands at 320 k-points) on 16 vCPUs, summing to 20 min.", "BoltzTraP2, band interpolation and Boltzmann transport (36 atoms, 14 bands, 224 irreducible k-points): 7 s on 4 vCPUs (Intel Xeon).", "Together these used 5.4 vCPU-hours."]}}